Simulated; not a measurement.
{"formula": "Mg2Ga2SeS4", "space_group": "P-3m1", "property": "point defect", "of": {"defect": "interstitial H"}, "method": {"name": "r²SCAN+rVV10 supercell at one k-point, searched from several starting structures in PBEsol, corrected for its size, and set against HSE06's band edges", "program": "VASP 6.6.1, with our DFT code for the band edges and the permittivity, and pydefect 0.10.1 for the correction", "known_error": "Hydrogen's levels were 0.07 eV from measured ones on average in eight semiconductors; formation energies were 0.5 eV off for Schottky and Frenkel pairs, nearly all in halides, and a like calculation of neutral oxygen vacancies was 0.8 eV off."}, "notes": ["Charges from +1 to −1 were calculated, in a supercell of 63 atoms whose images lie 9.9 Å apart. There, at one mean-value k-point, away from Γ, VASP relaxed 13 defect structures with PBEsol, and then, with r²SCAN+rVV10, the best at each charge that the defect held. A relaxation stops, often at its first step in the second functional, once it is predicted to gain under 4 meV more in the first or 8 meV in the second, and that gain is counted. One that runs out of steps may have up to 50 meV left. The size correction (after Kumagai and Oba) uses a static permittivity of 7.3 to 10.8 by axis.", "H₂ is taken as no richer than at 1000 K and 1 bar, and all else is at 0 K. Steam and hydrogen's other gaseous compounds are counted only as solids at 0 K, so in a crystal that hydrogen reduces easily the true formation energy is higher.", "Only its likeliest places were calculated, so a lower one may have been missed. Only the nearest neighbours are listed, so longer bonds may be left out."], "caution": "The crystal's structure or ground state is in some doubt; see the notes after the results.", "structure": {"cell": {"a": 3.734, "c": 15.343}, "sites": [["Mg", "2d", "1/3", "2/3", 0.1056], ["Ga", "2d", "1/3", "2/3", 0.6661], ["Se", "1a", 0, 0, 0], ["S", "2d", "1/3", "2/3", 0.3971], ["S", "2d", "1/3", "2/3", 0.8084]], "relaxed_in": "r²SCAN+rVV10", "starting_structure": "a calculated one, made by putting other elements into a structure from the Materials Project or the Crystallography Open Database and relaxing it with the learned potential PET-OMat"}, "values": {"host_band_gap_eV": 1.34, "stable_charges": [1, -1], "transition_levels": [{"charges": "+1/-1", "above_valence_band_eV": 0.92, "below_conduction_band_eV": 0.42}], "formation_energy_with_fermi_level_at_valence_band_top_eV": {"+1": 0.77, "-1": 2.6}, "formation_energy_with_fermi_level_in_mid_gap_eV": 1.44, "growth_for_these_energies": {"favours_the_defect": "most", "chemical_potentials_from_elements_at_0_K_eV": {"H": -0.71}, "in_equilibrium_with": ["H₂ gas at 1000 K and 1 bar"]}}, "ground_state": {"method": "r²SCAN+rVV10", "program": "our DFT code", "energy_above_hull_meV_per_atom": 42, "magnetic_order": "none"}, "notes_on_the_results": {"notes": ["Aligned by the mean electrostatic potential, HSE06's valence-band top lies 0.27 eV below r²SCAN+rVV10's, and its conduction-band bottom 0.19 eV above r²SCAN+rVV10's, whose gap is 0.88 eV with the supercell's settings. Unless it is said below, a deep level stays put while those edges move, so its depth changes by that edge's shift.", "The level (+1/−1) takes more than one electron at once (negative U), and there the charge 0 lies 0.39 eV higher by a hydrogen-like estimate.", "At a charge of +1, it has 1 Se at 1.53 Å. At a charge of −1, it has 3 Ga at 1.77 to 2.04 Å.", "The remaining notes are on the crystal's structure and ground state.", "At its size, the gap in r²SCAN+rVV10 is typically 20 to 40% too narrow, by our tests, and can be under half the real one."]}, "run_times": {"this_property": ["Our DFT code, r²SCAN single point (9 atoms, 72 k-points): 4 s on 4 vCPUs (Intel Xeon 6975P-C).", "Our DFT code, r²SCAN single point (9 atoms, 300 k-points): 3 s on 16 vCPUs (AMD EPYC).", "Our DFT code, r²SCAN single point with band energies, 3 runs (9 atoms, 144 k-points): from 10 s (bands at 4 k-points) to 38 s (bands at 95 k-points) on 4 vCPUs, summing to 61 s.", "Our DFT code, HSE06 single point (9 atoms, 98 k-points): 23 s on 16 vCPUs (Intel Xeon).", "Our DFT code, r²SCAN DFPT Γ-point phonons, permittivity and Born charges with their ground state (9 atoms, 144 k-points, 432-point k-mesh for the density and further k-points of its own for the field's response): 3.1 min on 4 vCPUs (Intel Xeon 6975P-C).", "pydefect, finite-size charge corrections, 19 runs: 2 to 5 s each on 4 vCPUs, summing to 45 s.", "Its runs, timed or not, include those on the perfect crystal, and any on an element, but not those behind its hull of competing phases."]}}